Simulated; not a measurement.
{"formula": "BaGa2GeO6", "space_group": "C2/c", "property": "spin–orbit splittings at the band edges", "method": {"name": "r²SCAN with spin–orbit coupling", "program": "dft", "known_error": "In our tests on 11 semiconductors with no atom heavier than tellurium, r²SCAN's split-off energies were typically 5% under the measured ones (in Carrier and Wei, arXiv:cond-mat/0403409), while its gaps are usually too narrow, and its spin splittings have had only one test against measurement (Sakano et al., arXiv:1205.3005)."}, "notes": ["The bands, and so the gap, were made self-consistent with spin–orbit coupling, with no atom moved.", "The crystal has an inversion, which with time reversal keeps every level twofold, so no band's spins are split.", "Coordinates of k are in the reciprocal axes of the conventional cell.", "The remaining notes are on the crystal's structure and ground state.", "The gap in r²SCAN is typically 20 to 30% too narrow, by our tests."], "values": {"r²SCAN_gap_without_the_coupling_eV": 3.15, "r²SCAN_gap_with_the_coupling_eV": 3.15, "valence_top_at": "zone-boundary point k = (1, 0, 0)", "conduction_bottom_at": "Γ", "valence_spin_splitting_meV": 0, "valence_spin_splitting_coefficient_α_eV_Å": 0, "conduction_spin_splitting_meV": 0, "conduction_spin_splitting_coefficient_α_eV_Å": 0}, "structure": {"cell": {"a": 11.437, "b": 9.546, "c": 6.595, "beta": 122.06}, "sites": [["Ba", "4e", 0, 0.1972, 0.25], ["Ga", "8f", 0.2046, 0.4414, 0.1339], ["Ge", "4e", 0, 0.8153, 0.25], ["O", "8f", 0.104, 0.0813, 0.6888], ["O", "8f", 0.1092, 0.2759, 0.0106], ["O", "8f", 0.1722, 0.445, 0.3846]], "relaxed_in": "r²SCAN", "starting_structure": "a calculated one from the Alexandria database"}, "ground_state": {"method": "r²SCAN", "program": "dft", "energy_above_hull_meV_per_atom": 102, "magnetic_order": "none"}, "notes_on_the_results": {"notes": ["Without the coupling, neither edge is a threefold level that lies clear of the other bands, so no split-off energy is given."]}, "run_times": {"this_property": ["r²SCAN+SOC single point with band energies (20 atoms, 32 k-points, with a search for the band edges over many further k-points): 17 s on 16 vCPUs (AMD EPYC)."]}}